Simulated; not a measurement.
{"formula": "NaDyNiWO6", "space_group": "P2_1", "property": "band gap and magnetic moments under pressure", "method": {"name": "r²SCAN+U (U = 2.4 eV on Ni and 3 eV on W), from cells of slightly less and more volume with the shape and atoms relaxed, at 0 K", "program": "our DFT code", "known_error": "In our tests of r²SCAN on nine mostly stiff crystals without moments, the gap's dE/d ln V was on average 1.0 eV from the measured one and its dE/dP 7 meV per GPa, though a soft crystal's error per GPa can be many times that, and those tests say nothing of a magnet's slopes; none of those tests used our PAW files with 4f in the core."}, "notes": ["The slopes leave out spin–orbit coupling, which can change them.", "The remaining notes are on the crystal's structure and ground state.", "Dy is calculated as trivalent, with its 4f electrons held in the core, so their moment and levels are left out. Its PAW file is pslibrary's, regenerated with an added f projector that was set by agreement with VASP.", "In our tests on oxides of divalent Mn or Ni, the gap in r²SCAN with a U was mostly too narrow, by up to 1.8 eV.", "With spin–orbit coupling a gap in r²SCAN+U is usually too narrow, so it needn't be nearer the real one than the gap without.", "The ground state's values with spin–orbit coupling are our DFT code's without it, plus the changes that VASP finds in r²SCAN+U, since our DFT code can't add it with our PAW files that hold 4f electrons in the core.", "r²SCAN+U can choose the wrong magnetic order, or give one to a crystal that really has none."], "caution": "Some of these results are doubtful; see the notes after them.", "values": {"gap_slope_with_pressure_meV_per_GPa": null, "gap_slope_with_log_volume_eV": null, "least_direct_gap_slope_with_log_volume_eV": null, "log_moment_slope_with_log_volume": 0.01, "hydrostatic_bulk_modulus_GPa": 152}, "structure": {"cell": {"a": 5.314, "b": 5.496, "c": 7.741, "beta": 90.12}, "sites": [["Na", "2a", 0.2459, 0, 0.0015], ["Dy", "2a", 0.2653, 0.1027, 0.5007], ["Ni", "2a", 0.25, 0.5434, 0.7502], ["W", "2a", 0.2395, 0.5385, 0.2342], ["O", "2a", 0.0544, 0.2189, 0.7792], ["O", "2a", 0.0746, 0.2384, 0.2166], ["O", "2a", 0.1454, 0.5049, 0.4953], ["O", "2a", 0.3293, 0.568, 0.0092], ["O", "2a", 0.4401, 0.8175, 0.3139], ["O", "2a", 0.466, 0.8428, 0.687]], "relaxed_in": "r²SCAN+U (U = 2.4 eV on Ni and 3 eV on W)", "starting_structure": "a calculated one from the Open Quantum Materials Database"}, "ground_state": {"method": "r²SCAN+U", "program": "our DFT code", "energy_above_hull_meV_per_atom": 2, "band_gap_eV": 3.48, "band_gap_with_spin_orbit_eV": 3.33, "magnetic_order_without_4f_moments": "antiferromagnetic"}, "notes_on_the_results": {"notes": ["With 2% less and more volume (steps of 0.02 in ln V), and the shape and atoms relaxed, in the same magnetic order, the pressure changes by +3.19 and −2.88 GPa, which is a bulk modulus of 152 GPa. Each 1% of volume changes a by 0.34%, b by 0.30% and c by 0.36%, and the angles too.", "The r²SCAN+U gap changes by −20 meV when squeezed and by +11 meV when stretched. Those make no single slope. The squeezed side alone gives a dE/d ln V of 1.02 eV and the stretched side 0.56, and neither counts as a result.", "The least direct gap changes by −20 meV when squeezed and by +11 meV when stretched. Those make no single slope. The squeezed side alone gives a dE/d ln V of 1.02 eV and the stretched side 0.55, and neither counts as a result.", "The integral of the spin density's size, which is 0.20 μB per atom, changes by −0.03% when squeezed and by +0.01% when stretched, so d ln m/d ln V is 0.01.", "The remaining notes are on the crystal's structure and ground state.", "The ground state's band edges weren't searched for again with spin–orbit coupling, so its gap with that may be too wide."]}, "run_times": {"this_property": ["Our DFT code, r²SCAN+U relaxation in a fixed cell, 9 runs (40 atoms, 96 k-points, spin-polarised): from 3.6 min (4 steps) to 5.7 min (6 steps) on 16 vCPUs (AMD EPYC), summing to 41 min.", "Our DFT code, r²SCAN+U single point with band energies, 3 runs (40 atoms, 96 k-points, bands at 36 k-points, spin-polarised): 97 s to 2.2 min each on 16 vCPUs (AMD EPYC), summing to 5.8 min.", "Together these used 13 vCPU-hours."]}}